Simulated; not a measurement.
{"formula": "Sb2O2(SO4)", "space_group": "P2_12_12", "property": "one free layer's structure and bands, and the energy to peel it off the crystal", "method": {"name": "r²SCAN+rVV10, with HSE06 for the gap that is marked so", "program": "dft", "known_error": "In our tests its exfoliation energies lay within the wide scatter of measurements for three crystals and 35% under the one measurement for a fourth, the gaps of 11 monolayers were on average a fifth narrower than tunnelling spectra give on a substrate (which itself narrows them), and the ionisation energies of three dichalcogenides were within 0.15 eV of the usual values on a substrate, so that with the narrow gaps their affinities came out 0.4 to 0.6 eV too large, while wide-gap BN's ionisation energy was 1.5 eV too small. Those tests were all without HSE06."}, "notes": ["The layer's other figures leave out spin–orbit coupling.", "The shortest contact between the crystal's layers is O–O.", "The layer was relaxed with about 14 Å of vacuum between its images, keeping its symmetry, and wasn't tested for distortions or unstable vibrations. Its cell is converged to about 0.3% by its stress, with any steps made between relaxations in fixed cells.", "The space group and the ground state are the bulk crystal's, as are the sizes of the errors in the later notes, though their warnings about the method hold for the layer too.", "The remaining notes are on the crystal's structure and ground state.", "The gap in r²SCAN+rVV10 is typically 20 to 30% too narrow, by our tests.", "With spin–orbit coupling a gap in r²SCAN+rVV10 is usually too narrow, so it needn't be nearer the real one than the gap without."], "caution": "Some of these results are doubtful; see the notes after them.", "structure": {"free_layer": {"layer_group_in_its_standard_setting": "p2_12_12", "cell": {"a": 5.022, "b": 10.796, "gamma": 90.0}, "columns": ["element", "x", "y", "height_Å"], "atoms": [["Sb", 0.3666, 0.8056, -1.049], ["Sb", 0.6334, 0.1944, -1.049], ["Sb", 0.1334, 0.3056, 1.049], ["Sb", 0.8666, 0.6944, 1.049], ["S", 0.5, 0.5, -0.852], ["S", 0.0, 0.0, 0.852], ["O", 0.4562, 0.6088, -1.717], ["O", 0.5438, 0.3912, -1.717], ["O", 0.0064, 0.7475, -0.672], ["O", 0.9936, 0.2525, -0.672], ["O", 0.2367, 0.9813, -0.019], ["O", 0.7633, 0.0187, -0.019], ["O", 0.2633, 0.4813, 0.019], ["O", 0.7367, 0.5187, 0.019], ["O", 0.4936, 0.2475, 0.672], ["O", 0.5064, 0.7525, 0.672], ["O", 0.0438, 0.1088, 1.717], ["O", 0.9562, 0.8911, 1.717]], "relaxed_in": "r²SCAN+rVV10"}, "bulk_crystal": {"cell": {"a": 4.993, "b": 10.84, "c": 4.956}, "sites": [["Sb", "4c", 0.1338, 0.3143, 0.2059], ["S", "2a", 0, 0, 0.191], ["O", "4c", 0.0073, 0.7497, 0.8648], ["O", "4c", 0.0433, 0.1089, 0.3636], ["O", "4c", 0.239, 0.9824, 0.0154]], "relaxed_in": "r²SCAN+rVV10", "starting_structure": "a guess, made by putting other elements into another crystal's structure, and relaxing or resizing it with learned potentials"}}, "values": {"exfoliation_energy_meV_per_Å2": 22.4, "exfoliation_energy_meV_per_atom": 67, "layer_band_gap_eV": 4.76, "layer_gap_is_direct": true, "layer_valence_top_at": "Γ", "layer_conduction_bottom_at": "Γ", "layer_band_gap_hse06_eV": 5.46, "layer_band_gap_with_spin_orbit_eV": 4.69, "layer_ionisation_energy_eV": 6.89, "layer_electron_affinity_eV": 2.13, "layer_magnetic_order": "none", "layer_thickness_between_outermost_nuclei_Å": 3.43, "layer_strain_when_freed_percent": {"least": -0.4, "greatest": 0.6}, "layer_spacing_in_the_crystal_Å": 4.96, "shortest_contact_between_layers_Å": 2.93}, "ground_state": {"method": "r²SCAN+rVV10", "program": "dft", "energy_above_hull_meV_per_atom": 0, "magnetic_order": "none"}, "notes_on_the_results": {"notes": ["Where the edges lie is less sure than the gap, since other valleys may come close.", "In HSE06, by the DFT code, at the same positions and without spin–orbit coupling, the layer's gap is 5.46 eV, direct or nearly so. The crystal's gap in HSE06 is 5.22 eV.", "In the DFT code's r²SCAN+rVV10, the layer's gap is 4.69 eV with spin–orbit coupling and 4.76 eV without."]}, "run_times": {"this_property": ["r²SCAN+rVV10 single point, 4 runs (18 atoms): from 19 s (8 k-points, cell with vacuum) to 31 s (90 k-points) on 4 vCPUs (AMD EPYC), summing to 1.7 min.", "r²SCAN+rVV10 single point, 2 runs (18 atoms, 90 k-points): 9 to 10 s each on 16 vCPUs (AMD EPYC).", "r²SCAN+rVV10 relaxation in a fixed cell, 4 runs (18 atoms, 15 k-points, cell with vacuum): from 11 s to 22 s (both of those: 7 steps) on 16 vCPUs (AMD EPYC), summing to 65 s.", "r²SCAN+rVV10 single point with band energies, 4 runs (18 atoms, cell with vacuum): from 8 s (15 k-points, bands at 8 k-points) to 26 s (12 k-points, bands at 39 k-points) on 16 vCPUs (AMD EPYC), summing to 72 s.", "HSE06 single point with band energies (18 atoms, 6 k-points, bands at 1 k-point, cell with vacuum): 26 s on 32 vCPUs (AMD EPYC).", "HSE06 single point with band energies (18 atoms, 18 k-points, bands at 3 k-points): 26 s on 16 vCPUs (AMD EPYC).", "r²SCAN+rVV10+SOC single point with band energies (18 atoms, 8 k-points, bands at 13 k-points, cell with vacuum): 47 s on 16 vCPUs (AMD EPYC).", "Together these used 82 vCPU-minutes."]}}